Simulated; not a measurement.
{"formula": "LaScIn", "space_group": "P4/nmm", "property": "magnetic ground state among collinear orders", "method": {"name": "r²SCAN", "program": "dft", "known_error": "On metals with no moment on V to Ni or in an f shell in our tests, it told rightly whether a magnet has a net moment or is an antiferromagnet in 4 of 7, gave moments to 7 of 18 that have no magnetic order, and made weak magnets' moments several times too large. Its competing phases and elements may have used any of our builds. Put on one zero, their energies agreed within 0.13 meV per atom in nine of ten, but about one magnetic run in fifty ended in another state."}, "notes": ["The moments are spins alone, and a site's is that within a sphere whose radius is about 0.4 of its atom's shortest bond.", "r²SCAN can give a metal moments that are too large, or that the real one lacks, and can choose the wrong order."], "caution": "Some of these results are doubtful; see the notes after them.", "structure": {"origin_choice": 2, "cell": {"a": 3.673, "c": 12.852}, "sites": [["La", "2c", 0.25, 0.25, 0.13], ["Sc", "2c", 0.25, 0.25, 0.4276], ["In", "2c", 0.25, 0.25, 0.6961]], "relaxed_in": "r²SCAN", "starting_structure": "a calculated one from the Alexandria database"}, "values": {"magnetic_order": "antiferromagnetic", "kind_of_order_is_decided_in_this_method": true, "net_moment_μB_per_formula_unit": 0.0, "site_moments_μB": {"La": [0.21, -0.21], "Sc": [0.45, -0.45]}, "list_of_orders": [{"order": "the ground state's order (spins opposed in none of the Sc–Sc pairs at 3.20 Å and all of the La–La pairs at 4.16 Å)", "energy_meV_per_magnetic_atom": -6.6}, {"order": "parallel spins (0.1 μB on La)", "energy_meV_per_magnetic_atom": 0}, {"order": "spins opposed in half of the Sc–Sc pairs at 3.20 Å and half of the La–La pairs at 4.16 Å (0.2 μB on Sc)", "energy_meV_per_magnetic_atom": 38}]}, "ground_state": {"method": "r²SCAN", "program": "dft", "energy_above_hull_meV_per_atom": 104}, "notes_on_the_results": {"notes": ["By their coarse meshes of k-points, the list's energies can be several meV off.", "Spins are parallel out to 11.02 Å, and opposed in all of the Sc–Sc pairs at 11.29 Å and in none at 11.62 Å. The spins form (001) layers 1.9 to 11.0 Å apart, two up and two down.", "This is the lowest state found from eight collinear starts. The list's distances and energies, per Sc, are from rougher runs with fewer k-points, on the structure relaxed from parallel spins. With the two compared states relaxed and with the full k-points, this state lies 9.2 meV per Sc below parallel spins. The list leaves out further states, from +51 up."]}}